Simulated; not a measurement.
{"formula": "Cs3Cu2MnBr8", "space_group": "P-3m1", "property": "plasma frequency and Fermi velocity", "method": {"name": "r²SCAN+U+rVV10 (U = 1.7 eV on Mn)", "program": "The DFT code and BoltzTraP2 26.3.1", "known_error": "In our tests on 28 metals, its plasma frequencies missed the measured ones by 13% in the median and were mostly too high, most of all in the magnets Fe and FeSn, at 1.7 and 2.6 times the measured."}, "notes": ["BoltzTraP2 interpolated the bands from 156 irreducible k-points. The sums over the Fermi surface are at 300 K, without spin–orbit coupling. The plasma frequency is Drude's, unscreened. All electrons are taken to have one mean free path λ, which isn't calculated. Correlations that make electrons heavier are left out.", "These figures depend on the U, and this method can leave a real Mott insulator metallic.", "These are the figures of the magnetic order that is given, and can change much with that order.", "The remaining notes are on the crystal's structure and ground state.", "r²SCAN binds monovalent Cu in halides too weakly against divalent Cu and the metal, by 0.3 to 0.5 eV for each Cu atom in our tests against measurement. So it makes the real CuCl, CuBr and CuI unstable, and halides with less Cu too stable.", "r²SCAN+U+rVV10 can choose the wrong magnetic order, or give one to a crystal that really has none."], "caution": "Some of these results are doubtful; see the notes after them.", "structure": {"cell": {"a": 7.435, "c": 9.774}, "sites": [["Cs", "1a", 0, 0, 0], ["Cs", "2d", "1/3", "2/3", 0.3643], ["Cu", "2d", "1/3", "2/3", 0.7797], ["Mn", "1b", 0, 0, 0.5], ["Br", "2d", "1/3", "2/3", 1.0145], ["Br", "6i", 0.1628, 0.8372, 0.6677]], "relaxed_in": "r²SCAN+U+rVV10 (U = 1.7 eV on Mn)", "starting_structure": "a calculated one from the Alexandria database"}, "values": {"plasma_frequency_eV": 0.59, "rms_fermi_velocity_1e5_m_per_s": 1.19, "resistivity_times_mean_free_path_1e-16_ohm_m2": 181, "lowest_plasma_frequency_eV": 0.06, "highest_plasma_frequency_eV": 0.73, "resistivity_times_mean_free_path_along_best_axis_1e-16_ohm_m2": 122, "resistivity_times_mean_free_path_along_worst_axis_1e-16_ohm_m2": null, "spin_polarisation_of_current_percent": 100}, "ground_state": {"method": "r²SCAN+U+rVV10", "program": "dft", "energy_above_hull_meV_per_atom": 49, "magnetic_order": "ferrimagnetic", "kind_of_order_is_decided_in_this_method": false}, "notes_on_the_results": {"notes": ["The plasma frequency is 0.73 eV in the ab plane and 0.06 along c, with a root mean square of 0.59.", "The resistivity times λ is 122 × 10⁻¹⁶ Ω m² in the ab plane and 8500 along c, with a harmonic mean of 181. A product of over 999 isn't given as a value, since it is only rough, and the k-mesh's noise can make it far too low.", "The mean plasma frequency is 0.59 eV for the majority spin and 0.00 eV for the minority spin, which add in squares. In these sums the two spins have 0.32 and 0.00 states per eV and atom. With one relaxation time, the current's spin polarisation is 100%, in favour of the majority spin.", "A plasma frequency under 0.2 eV may be mostly the k-mesh's noise.", "The remaining notes are on the crystal's structure and ground state.", "The magnetic order is undecided, since the lowest states are too close to rank with confidence.", "The Mn ions lie on a symmetry axis and, by a rough count from the net moment, may have their d level partly filled. Uniform strains that split it led to no clearly lower state, but no run started from a Jahn–Teller distortion that alternates from ion to ion. So r²SCAN+U+rVV10 could have missed a gap that needs such a distortion, or an order of the orbitals or charges.", "The ground state's Fermi level lies about 0.1 eV below a gap of about 2.5 eV, with 1 hole between them for every 14 atoms.", "The crystal comes out as a metal with its U, which suits insulators: a U favours moments, and an order of charges or orbitals that would open a gap can be missed."]}, "run_times": {"this_property": ["r²SCAN+U+rVV10 single point with band energies, 5 runs (14 atoms, 288 k-points, spin-polarised): from 42 s (bands at 31 k-points) to 1.8 min (bands at 320 k-points) on 16 vCPUs (Intel Xeon), summing to 6.7 min.", "BoltzTraP2, band interpolation and Boltzmann transport, 3 runs (14 atoms, 9 bands): from 3 s (156 irreducible k-points) to 4 s (60 irreducible k-points) on 4 vCPUs (Intel Xeon), summing to 11 s.", "Together these used 1.8 vCPU-hours."]}}